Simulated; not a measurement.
{"formula": "Nb4VO12", "space_group": "P1", "property": "electric field gradients and quadrupole couplings", "method": {"name": "r²SCAN+U (U = 1 eV on V)", "program": "dft", "known_error": "In our tests on 74 crystals, none a known magnet or with a U, 83 quadrupole couplings lay typically 10% from the measured ones, but small ones can be far off, and in four salts with nearly degenerate d orbitals Fe's Mössbauer splittings were mostly 1.6 to 3 times too large."}, "notes": ["The gradients are for atoms at rest. Vzz is the tensor's principal value of largest size. A coupling is the size of eQVzz/h, for the isotope's tabulated quadrupole moment Q (Stone, IAEA, INDC(NDS)-0833, 2021). A site's number counts its element's sites in the structure's order.", "The gradients are those of the magnetic state, whose order, uneven filling of the orbitals or slight distortion can give a site a gradient or an asymmetry that the structure's symmetry forbids. Where it makes a site's atoms differ, the largest is given. An NQR line leaves out the hyperfine field of that order, which would split it.", "The remaining notes are on the crystal's structure and ground state.", "r²SCAN+U can choose the wrong magnetic order, or give one to a crystal that really has none.", "A U can give moments to a compound with one d electron that really has none, as it does the metal SrVO₃, and VO₂, whose ions really pair."], "caution": "Some of these results are doubtful; see the notes after them.", "values": {"sites": {"Nb1": {"Vzz_1e21_V_per_m2": 12.4, "asymmetry": 0.66, "Vzz_axis": "at 85° to its shortest bond (to O)", "isotope": "93Nb", "quadrupole_coupling_size_MHz": 95.7, "highest_NQR_line_MHz": 15.4}, "Nb2": {"Vzz_1e21_V_per_m2": -6.39, "asymmetry": 0.76, "Vzz_axis": "towards a neighbouring O", "isotope": "93Nb", "quadrupole_coupling_size_MHz": 49.5, "highest_NQR_line_MHz": 7.85}, "Nb3": {"Vzz_1e21_V_per_m2": -7.79, "asymmetry": 0.44, "Vzz_axis": "towards a neighbouring O", "isotope": "93Nb", "quadrupole_coupling_size_MHz": 60.3, "highest_NQR_line_MHz": 9.88}, "Nb4": {"Vzz_1e21_V_per_m2": 4.84, "asymmetry": 0.71, "Vzz_axis": "at 76° to its shortest bond (to O)", "isotope": "93Nb", "quadrupole_coupling_size_MHz": 37.5, "highest_NQR_line_MHz": 5.98}, "V": {"Vzz_1e21_V_per_m2": 3.98, "asymmetry": 0.43, "isotope": "51V", "quadrupole_coupling_size_MHz": 5.01, "highest_NQR_line_MHz": 1.05}, "O1": {"Vzz_1e21_V_per_m2": -1.46, "asymmetry": 0.98, "isotope": "17O", "quadrupole_coupling_size_MHz": 0.906, "highest_NQR_line_MHz": 0.241}, "O2": {"Vzz_1e21_V_per_m2": -2.16, "asymmetry": 0.44, "isotope": "17O", "quadrupole_coupling_size_MHz": 1.33, "highest_NQR_line_MHz": 0.387}, "O3": {"Vzz_1e21_V_per_m2": -3.92, "asymmetry": 0.37, "isotope": "17O", "quadrupole_coupling_size_MHz": 2.43, "highest_NQR_line_MHz": 0.71}, "O4": {"Vzz_1e21_V_per_m2": -3.06, "asymmetry": 0.62, "isotope": "17O", "quadrupole_coupling_size_MHz": 1.89, "highest_NQR_line_MHz": 0.534}, "O5": {"Vzz_1e21_V_per_m2": -3.23, "asymmetry": 0.54, "isotope": "17O", "quadrupole_coupling_size_MHz": 2.0, "highest_NQR_line_MHz": 0.57}, "O6": {"Vzz_1e21_V_per_m2": 1.9, "asymmetry": 0.92, "isotope": "17O", "quadrupole_coupling_size_MHz": 1.18, "highest_NQR_line_MHz": 0.315}, "O7": {"Vzz_1e21_V_per_m2": -4.03, "asymmetry": 0.27, "isotope": "17O", "quadrupole_coupling_size_MHz": 2.5, "highest_NQR_line_MHz": 0.738}, "O8": {"Vzz_1e21_V_per_m2": -2.88, "asymmetry": 0.5, "isotope": "17O", "quadrupole_coupling_size_MHz": 1.78, "highest_NQR_line_MHz": 0.512}, "O9": {"Vzz_1e21_V_per_m2": -2.92, "asymmetry": 0.32, "isotope": "17O", "quadrupole_coupling_size_MHz": 1.81, "highest_NQR_line_MHz": 0.531}, "O10": {"Vzz_1e21_V_per_m2": -1.55, "asymmetry": 0.9, "isotope": "17O", "quadrupole_coupling_size_MHz": 0.962, "highest_NQR_line_MHz": 0.259}, "O11": {"Vzz_1e21_V_per_m2": 2.98, "asymmetry": 0.52, "isotope": "17O", "quadrupole_coupling_size_MHz": 1.84, "highest_NQR_line_MHz": 0.528}, "O12": {"Vzz_1e21_V_per_m2": 2.19, "asymmetry": 0.14, "isotope": "17O", "quadrupole_coupling_size_MHz": 1.36, "highest_NQR_line_MHz": 0.406}}}, "structure": {"cell": {"a": 5.077, "b": 5.553, "c": 7.65, "alpha": 84.78, "beta": 89.57, "gamma": 89.77}, "sites": [["Nb", "1a", 0, 0, 0], ["Nb", "1a", 0.0281, 0.0197, 0.4678], ["Nb", "1a", 0.4912, 0.4861, -0.0023], ["Nb", "1a", 0.527, 0.4879, 0.4773], ["V", "1a", 0.5348, 0.8896, 0.6993], ["O", "1a", 0.1333, 0.0171, 0.2374], ["O", "1a", 0.199, 0.332, 0.9365], ["O", "1a", 0.2557, 0.7513, 0.5562], ["O", "1a", 0.3251, 0.8538, 0.9037], ["O", "1a", 0.3516, 0.195, 0.5736], ["O", "1a", 0.4026, 0.5247, 0.2507], ["O", "1a", 0.6138, 0.5598, 0.7466], ["O", "1a", 0.7076, 0.2201, 0.0409], ["O", "1a", 0.7238, 0.8267, 0.4611], ["O", "1a", 0.8135, 0.7272, 0.0452], ["O", "1a", 0.8427, 0.0223, 0.7367], ["O", "1a", 0.8497, 0.338, 0.4424]], "relaxed_in": "r²SCAN+U (U = 1 eV on V)", "starting_structure": "a calculated one from the Materials Project"}, "ground_state": {"method": "r²SCAN+U", "program": "dft", "energy_above_hull_meV_per_atom": 49, "magnetic_order": "ferromagnetic", "kind_of_order_is_decided_in_this_method": false}, "notes_on_the_results": {"notes": ["By Löwdin's projections, Nb1's d orbitals hold 2.98 electrons, and dxy + dx²−y² − (dxz + dyz)/2 − dz² is +0.13, with z along the axis of Vzz; Nb2's d orbitals hold 2.99 electrons, and dxy + dx²−y² − (dxz + dyz)/2 − dz² is 0.00, with z along the axis of Vzz; Nb3's d orbitals hold 3.00 electrons, and dxy + dx²−y² − (dxz + dyz)/2 − dz² is −0.13, with z along the axis of Vzz. These counts move charge from anions to cations, so they compare only between sites with like neighbours, and to about 0.03 electron. A positive imbalance makes Vzz more positive, but uneven p orbitals, which aren't counted, often outweigh it.", "Where the asymmetry is near 1, Vzz's sign and axis say little.", "The remaining notes are on the crystal's structure and ground state.", "The magnetic order is undecided, since the lowest states are too close to rank with confidence.", "The gap depends on the order: in r²SCAN+U and on the same k-points, another state, with opposed spins and no net moment, has a gap that is 0.07 eV wider.", "The electrons with a U may settle in several states, and this is the lowest that a search found in this cell."]}, "run_times": {"this_property": ["r²SCAN+U single point with electric field gradients (17 atoms, 196 k-points, spin-polarised): 50 s on 16 vCPUs (AMD EPYC).", "r²SCAN+U single point (17 atoms, 196 k-points, spin-polarised): 63 s on 16 vCPUs (AMD EPYC).", "Together these used 30 vCPU-minutes."]}}